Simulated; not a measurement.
{"formula": "BaAg2S2", "space_group": "P-3m1", "property": "point defect", "of": {"defect": "interstitial H"}, "method": {"name": "HSE06 supercell at one k-point, with the atoms held where r²SCAN left them after a search in PBEsol, and corrected for its size", "program": "VASP 6.6.1, with our DFT code for the band gap and the permittivities, and pydefect 0.10.1 for the correction", "known_error": "Hydrogen's levels were 0.09 eV from measured ones on average in eight semiconductors."}, "notes": ["Charges from +1 to −1 were calculated, in a supercell of 50 atoms whose images lie 10.5 Å apart. There, at one mean-value k-point, away from Γ, VASP relaxed eleven defect structures with PBEsol, and then, with r²SCAN, the best at each charge that the defect held. A relaxation stops, often at its first step in the second functional, once it is predicted to gain under 4 meV more in the first or 8 meV in the second, and that gain is counted. One that runs out of steps may have up to 50 meV left. The size correction (after Kumagai and Oba) uses a static permittivity of 13.4 to 15.9 by axis.", "Only its likeliest places were calculated, so a lower one may have been missed. Only the nearest neighbours are listed, so longer bonds may be left out.", "The remaining notes are on the crystal's structure and ground state.", "A real form can lie above another if it is made at high pressure or temperature. DFT can also misrank two forms, as r²SCAN puts rutile above anatase, and hcp Co above bcc.", "r²SCAN puts Cu's and Ag's filled d levels too high, so such a compound's gap is typically 0.6 to 1.1 eV too narrow, and can close."], "caution": "The crystal's structure or ground state is in some doubt; see the notes after the results.", "structure": {"cell": {"a": 4.385, "c": 7.241}, "sites": [["Ag", "2d", "1/3", "2/3", 0.3764], ["Ba", "1a", 0, 0, 0], ["S", "2d", "1/3", "2/3", 0.7441]], "relaxed_in": "r²SCAN", "starting_structure": "a measured one from the Crystallography Open Database"}, "values": {"host_band_gap_eV": 1.97, "stable_charges": [1, -1], "transition_levels": [{"charges": "+1/-1", "above_valence_band_eV": 1.51, "below_conduction_band_eV": 0.45}]}, "ground_state": {"method": "r²SCAN", "program": "our DFT code", "energy_above_hull_meV_per_atom": 26, "magnetic_order": "none"}, "notes_on_the_results": {"notes": ["VASP then ran HSE06 on three of the defect's structures and on the perfect cell, with the atoms held. Those are the states that were stable in r²SCAN or might become so, and the hybrid hasn't tested any other charge. The valence-band top is the perfect cell's highest level, moved by r²SCAN's step from its k-point to the true top, and the gap of 2.0 eV is HSE06's by our DFT code.", "As the Fermi level rises through the gap, the defect's charge goes from +1 to −1. (+1/−1) lies 1.51 eV above the valence-band top and 0.45 eV below the conduction-band bottom. It takes more than one electron at once (negative U), and there the charge 0 lies 0.44 eV higher by a hydrogen-like estimate.", "Counting from the valence-band top, the study from r²SCAN's energies, in the same gap, has (+1/−1) at 1.48 eV.", "At a charge of +1, it has 1 S at 1.35 Å, and 2 Ag atoms have moved 0.7 to 1.0 Å away from it. At a charge of −1, it has 1 Ag at 1.78 Å and 3 Ba at 2.58 Å.", "The remaining notes are on the crystal's structure and ground state.", "The crystal lies 26 meV per atom above another structure of this formula, one from our own calculations in space group R-3."]}, "run_times": {"this_property": ["Our DFT code, r²SCAN single point (5 atoms, 108 k-points): 7 s on 4 vCPUs (Intel Xeon).", "Our DFT code, HSE06 single point (5 atoms, 144 k-points): 25 s on 16 vCPUs (Intel Xeon).", "Our DFT code, r²SCAN single point with band energies (5 atoms, 196 k-points, bands at 4 k-points): 9 s on 4 vCPUs (Intel Xeon).", "Our DFT code, r²SCAN DFPT Γ-point phonons, permittivity and Born charges with their ground state (5 atoms, 240 k-points, further k-points of its own for the field's response): 23 s on 16 vCPUs (AMD EPYC).", "pydefect, finite-size charge corrections, 13 runs: 2 to 3 s each on 4 vCPUs, summing to 32 s.", "Its runs, timed or not, include those on the perfect crystal, and the semilocal search for the defect's structures."]}}